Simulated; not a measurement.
{"material": "amorphous Sc₀.₉B₀.₁O₁.₅ on 4H-SiC", "family": "amorphous insulators on GaN and silicon carbide", "design": {"channel": "4H-SiC", "host": "Sc", "guest": "B", "share": 0.1, "nitrogen": 0}, "what": "one periodic stack of amorphous Sc₀.₉B₀.₁O₁.₅ and 4H-SiC(0001), with two interfaces", "formula": "Sc36B4C120H24O72Si120", "method": "Quenched from the melt with the learned potential PET-MAD, and partly relaxed in r²SCAN with the channel's inner planes held. The barriers use this stack's line-up, HSE06 edges for the channel, and dielectric-dependent PBE0 edges for the vibrating glass. The channel is two mirrored halves, whose backs are capped with hydrogen and face each other across a gap.", "check_against_measurements": {"summary": "Barriers for holes were compared with 18 photoemission values from three groups, mostly of simple oxides on GaN. A change of insulator within one group's values was 0.63 eV off, against 1.03 eV for predicting no change, but among the metal oxides alone it was hardly better than predicting no change. Barriers for electrons failed the same check (1.6 eV off, no better than no change), and oxynitrides, the interface's own dipole and the other properties are unchecked.", "properties": {"barrier for holes": {"bar": "missed, with an error in a change of 0.63 eV, where 0.5 was allowed and predicting no change gives 1.03", "least_change_taken_as_resolved": "0.65 eV"}}, "failed": {"barrier for electrons": "an error in a change of 1.63 eV, against a bar of 0.50 and 1.60 for predicting no change"}}, "known_limit": "Against 12 measured cases on GaN and SiC, ten of this method's conduction edges were within about 0.8 eV, as often high as low. MgO's was about 3 eV too low, and that of an oxide of Al and Ti 1.5 eV too high. So a change in the barrier for electrons between insulators was no better than predicting none.", "caveats": ["By our own rule, a cell is partly crystallised if its cations' strongest Bragg peak is over half a perfect crystal's. Glassy ones have 0.15 to 0.4 of it, and some lie between.", "The hybrid's gaps of these glasses can miss those of real films by about 2 eV either way. Silica's is 9.9 eV against a measured 8.9 (Afanas'ev and Stesmans, 2000), and MgO's barriers on GaN are 2.3 eV for holes and 0.1 for electrons, against a measured 1.2 and 2.8 (Supardan and colleagues, 2019)."], "quench_ps": 13.8, "partly_crystallised": false, "strongest_bragg_peak_of_the_cations": 0.306, "barriers_ev": {"electrons": 0.246, "holes": 2.666}, "r2scan_gap_at_one_k_point_ev": 2.421, "largest_force_left_ev_angstrom": 0.087, "structure_from_learned_potential": {"lattice_angstrom": [[9.228, 5.328, 0.0], [-9.228, 5.328, 0.0], [0.0, 0.0, 43.746]], "sites_fractional": [["Si", 0.9974, 0.5074, 0.6265], ["Si", 0.1652, 0.8402, 0.6274], ["Si", 0.9981, 0.0041, 0.6261], ["Si", 0.1632, 0.3355, 0.6266], ["Si", 0.3276, 0.6667, 0.6263], ["Si", 0.3334, 0.171, 0.6268], ["Si", 0.498, 0.5037, 0.6264], ["Si", 0.6649, 0.8376, 0.6256], ["Si", 0.4991, 0.0061, 0.6269], ["Si", 0.6636, 0.3371, 0.627], ["Si", 0.8317, 0.6723, 0.6262], ["Si", 0.8313, 0.17, 0.6274], ["C", 0.1646, 0.6725, 0.6123], ["C", 0.3321, 0.0036, 0.6124], ["C", 0.1659, 0.1694, 0.6124], ["C", 0.3316, 0.5021, 0.6119], ["C", 0.4968, 0.8361, 0.6128], ["C", 0.4983, 0.3371, 0.6122], ["C", 0.6653, 0.6704, 0.612], ["C", 0.8319, 0.0033, 0.6118], ["C", 0.6653, 0.1714, 0.6122], ["C", 0.8301, 0.5042, 0.6126], ["C", 0.9983, 0.8368, 0.612], ["C", 0.9972, 0.3385, 0.6126], ["Si", 0.1663, 0.6677, 0.5691], ["Si", 0.3332, 0.0005, 0.5692], ["Si", 0.1666, 0.1672, 0.5691], ["Si", 0.333, 0.5002, 0.569], ["Si", 0.4993, 0.834, 0.5692], ["Si", 0.4995, 0.3338, 0.5691], ["Si", 0.6666, 0.6674, 0.5688], ["Si", 0.8331, 0.0005, 0.5689], ["Si", 0.6665, 0.1678, 0.5692], ["Si", 0.8328, 0.5006, 0.5691], ["Si", 0.9999, 0.834, 0.5689], ["Si", 0.9992, 0.3342, 0.5693], ["C", 0.1667, 0.5, 0.5546], ["C", 0.3333, 0.8333, 0.5546], ["C", 0.1667, 1.0, 0.5546], ["C", 0.3333, 0.3333, 0.5546], ["C", 0.5, 0.6667, 0.5546], ["C", 0.5, 0.1667, 0.5546], ["C", 0.6667, 0.5, 0.5546], ["C", 0.8333, 0.8333, 0.5546], ["C", 0.6667, 1.0, 0.5546], ["C", 0.8333, 0.3333, 0.5546], ["C", 0.0, 0.6667, 0.5546], ["C", 0.0, 0.1667, 0.5546], ["Si", 0.1667, 0.5, 0.5113], ["Si", 0.3333, 0.8333, 0.5113], ["Si", 0.1667, 1.0, 0.5113], ["Si", 0.3333, 0.3333, 0.5113], ["Si", 0.5, 0.6667, 0.5113], ["Si", 0.5, 0.1667, 0.5113], ["Si", 0.6667, 0.5, 0.5113], ["Si", 0.8333, 0.8333, 0.5113], ["Si", 0.6667, 1.0, 0.5113], ["Si", 0.8333, 0.3333, 0.5113], ["Si", 0.0, 0.6667, 0.5113], ["Si", 0.0, 0.1667, 0.5113], ["C", 0.1667, 0.6667, 0.4969], ["C", 0.3333, 0.0, 0.4969], ["C", 0.1667, 0.1667, 0.4969], ["C", 0.3333, 0.5, 0.4969], ["C", 0.5, 0.8333, 0.4969], ["C", 0.5, 0.3333, 0.4969], ["C", 0.6667, 0.6667, 0.4969], ["C", 0.8333, 0.0, 0.4969], ["C", 0.6667, 0.1667, 0.4969], ["C", 0.8333, 0.5, 0.4969], ["C", 0.0, 0.8333, 0.4969], ["C", 0.0, 0.3333, 0.4969], ["Si", 0.1667, 0.6667, 0.4538], ["Si", 0.3333, 0.0, 0.4538], ["Si", 0.1667, 0.1667, 0.4538], ["Si", 0.3333, 0.5, 0.4538], ["Si", 0.5, 0.8333, 0.4538], ["Si", 0.5, 0.3333, 0.4538], ["Si", 0.6667, 0.6667, 0.4538], ["Si", 0.8333, 0.0, 0.4538], ["Si", 0.6667, 0.1667, 0.4538], ["Si", 0.8333, 0.5, 0.4538], ["Si", 0.0, 0.8333, 0.4538], ["Si", 0.0, 0.3333, 0.4538], ["C", 1.0, 0.5, 0.4395], ["C", 0.1667, 0.8333, 0.4395], ["C", 0.0, 0.0, 0.4395], ["C", 0.1667, 0.3333, 0.4395], ["C", 0.3333, 0.6667, 0.4395], ["C", 0.3333, 0.1667, 0.4395], ["C", 0.5, 0.5, 0.4395], ["C", 0.6667, 0.8333, 0.4395], ["C", 0.5, 1.0, 0.4395], ["C", 0.6667, 0.3333, 0.4395], ["C", 0.8333, 0.6667, 0.4395], ["C", 0.8333, 0.1667, 0.4395], ["Si", 1.0, 0.5, 0.3962], ["Si", 0.1667, 0.8333, 0.3962], ["Si", 0.0, 0.0, 0.3962], ["Si", 0.1667, 0.3333, 0.3962], ["Si", 0.3333, 0.6667, 0.3962], ["Si", 0.3333, 0.1667, 0.3962], ["Si", 0.5, 0.5, 0.3962], ["Si", 0.6667, 0.8333, 0.3962], ["Si", 0.5, 1.0, 0.3962], ["Si", 0.6667, 0.3333, 0.3962], ["Si", 0.8333, 0.6667, 0.3962], ["Si", 0.8333, 0.1667, 0.3962], ["C", 0.1667, 0.6667, 0.3818], ["C", 0.3333, 0.0, 0.3818], ["C", 0.1667, 0.1667, 0.3818], ["C", 0.3333, 0.5, 0.3818], ["C", 0.5, 0.8333, 0.3818], ["C", 0.5, 0.3333, 0.3818], ["C", 0.6667, 0.6667, 0.3818], ["C", 0.8333, 0.0, 0.3818], ["C", 0.6667, 0.1667, 0.3818], ["C", 0.8333, 0.5, 0.3818], ["C", 0.0, 0.8333, 0.3818], ["C", 0.0, 0.3333, 0.3818], ["H", 0.1667, 0.6667, 0.3573], ["H", 0.3333, 0.0, 0.3573], ["H", 0.1667, 0.1667, 0.3573], ["H", 0.3333, 0.5, 0.3573], ["H", 0.5, 0.8333, 0.3573], ["H", 0.5, 0.3333, 0.3573], ["H", 0.6667, 0.6667, 0.3573], ["H", 0.8333, 0.0, 0.3573], ["H", 0.6667, 0.1667, 0.3573], ["H", 0.8333, 0.5, 0.3573], ["H", 0.0, 0.8333, 0.3573], ["H", 0.0, 0.3333, 0.3573], ["Si", 0.0054, 0.5047, 0.0], ["Si", 0.167, 0.8272, 0.0011], ["Si", 0.0041, 0.9988, 0.9985], ["Si", 0.1669, 0.3326, 0.9995], ["Si", 0.3389, 0.6672, 0.9995], ["Si", 0.3321, 0.1635, 0.9997], ["Si", 0.4994, 0.4979, 0.9991], ["Si", 0.6707, 0.8345, 0.9983], ["Si", 0.5032, 0.0013, 0.9982], ["Si", 0.6654, 0.3314, 0.0013], ["Si", 0.8336, 0.6648, 0.999], ["Si", 0.8346, 0.1687, 0.9989], ["C", 0.1717, 0.6661, 0.0152], ["C", 0.3334, 0.9973, 0.0133], ["C", 0.1671, 0.1653, 0.0141], ["C", 0.3349, 0.4992, 0.0141], ["C", 0.5045, 0.8354, 0.0134], ["C", 0.498, 0.3318, 0.0142], ["C", 0.667, 0.6655, 0.0133], ["C", 0.8369, 0.0009, 0.0128], ["C", 0.6673, 0.166, 0.0147], ["C", 0.8349, 0.5, 0.0139], ["C", 0.0007, 0.8305, 0.0138], ["C", 0.0014, 0.3353, 0.0134], ["Si", 0.1677, 0.6665, 0.0579], ["Si", 0.3337, 0.9996, 0.0572], ["Si", 0.1666, 0.1663, 0.0572], ["Si", 0.3339, 0.5, 0.0572], ["Si", 0.5013, 0.8342, 0.0569], ["Si", 0.499, 0.3331, 0.0575], ["Si", 0.6666, 0.6666, 0.057], ["Si", 0.834, 0.0001, 0.0567], ["Si", 0.6669, 0.1662, 0.0574], ["Si", 0.8336, 0.5002, 0.0573], ["Si", 1.0, 0.8329, 0.0573], ["Si", 0.0002, 0.3338, 0.057], ["C", 0.1667, 0.5, 0.0718], ["C", 0.3333, 0.8333, 0.0718], ["C", 0.1667, 1.0, 0.0718], ["C", 0.3333, 0.3333, 0.0718], ["C", 0.5, 0.6667, 0.0718], ["C", 0.5, 0.1667, 0.0718], ["C", 0.6667, 0.5, 0.0718], ["C", 0.8333, 0.8333, 0.0718], ["C", 0.6667, 1.0, 0.0718], ["C", 0.8333, 0.3333, 0.0718], ["C", 0.0, 0.6667, 0.0718], ["C", 0.0, 0.1667, 0.0718], ["Si", 0.1667, 0.5, 0.1151], ["Si", 0.3333, 0.8333, 0.1151], ["Si", 0.1667, 1.0, 0.1151], ["Si", 0.3333, 0.3333, 0.1151], ["Si", 0.5, 0.6667, 0.1151], ["Si", 0.5, 0.1667, 0.1151], ["Si", 0.6667, 0.5, 0.1151], ["Si", 0.8333, 0.8333, 0.1151], ["Si", 0.6667, 1.0, 0.1151], ["Si", 0.8333, 0.3333, 0.1151], ["Si", 0.0, 0.6667, 0.1151], ["Si", 0.0, 0.1667, 0.1151], ["C", 0.1667, 0.6667, 0.1295], ["C", 0.3333, 0.0, 0.1295], ["C", 0.1667, 0.1667, 0.1295], ["C", 0.3333, 0.5, 0.1295], ["C", 0.5, 0.8333, 0.1295], ["C", 0.5, 0.3333, 0.1295], ["C", 0.6667, 0.6667, 0.1295], ["C", 0.8333, 0.0, 0.1295], ["C", 0.6667, 0.1667, 0.1295], ["C", 0.8333, 0.5, 0.1295], ["C", 0.0, 0.8333, 0.1295], ["C", 0.0, 0.3333, 0.1295], ["Si", 0.1667, 0.6667, 0.1727], ["Si", 0.3333, 0.0, 0.1727], ["Si", 0.1667, 0.1667, 0.1727], ["Si", 0.3333, 0.5, 0.1727], ["Si", 0.5, 0.8333, 0.1727], ["Si", 0.5, 0.3333, 0.1727], ["Si", 0.6667, 0.6667, 0.1727], ["Si", 0.8333, 0.0, 0.1727], ["Si", 0.6667, 0.1667, 0.1727], ["Si", 0.8333, 0.5, 0.1727], ["Si", 0.0, 0.8333, 0.1727], ["Si", 0.0, 0.3333, 0.1727], ["C", 1.0, 0.5, 0.1869], ["C", 0.1667, 0.8333, 0.1869], ["C", 0.0, 0.0, 0.1869], ["C", 0.1667, 0.3333, 0.1869], ["C", 0.3333, 0.6667, 0.1869], ["C", 0.3333, 0.1667, 0.1869], ["C", 0.5, 0.5, 0.1869], ["C", 0.6667, 0.8333, 0.1869], ["C", 0.5, 1.0, 0.1869], ["C", 0.6667, 0.3333, 0.1869], ["C", 0.8333, 0.6667, 0.1869], ["C", 0.8333, 0.1667, 0.1869], ["Si", 1.0, 0.5, 0.2302], ["Si", 0.1667, 0.8333, 0.2302], ["Si", 0.0, 0.0, 0.2302], ["Si", 0.1667, 0.3333, 0.2302], ["Si", 0.3333, 0.6667, 0.2302], ["Si", 0.3333, 0.1667, 0.2302], ["Si", 0.5, 0.5, 0.2302], ["Si", 0.6667, 0.8333, 0.2302], ["Si", 0.5, 1.0, 0.2302], ["Si", 0.6667, 0.3333, 0.2302], ["Si", 0.8333, 0.6667, 0.2302], ["Si", 0.8333, 0.1667, 0.2302], ["C", 0.1667, 0.6667, 0.2446], ["C", 0.3333, 0.0, 0.2446], ["C", 0.1667, 0.1667, 0.2446], ["C", 0.3333, 0.5, 0.2446], ["C", 0.5, 0.8333, 0.2446], ["C", 0.5, 0.3333, 0.2446], ["C", 0.6667, 0.6667, 0.2446], ["C", 0.8333, 0.0, 0.2446], ["C", 0.6667, 0.1667, 0.2446], ["C", 0.8333, 0.5, 0.2446], ["C", 0.0, 0.8333, 0.2446], ["C", 0.0, 0.3333, 0.2446], ["H", 0.1667, 0.6667, 0.2691], ["H", 0.3333, 0.0, 0.2691], ["H", 0.1667, 0.1667, 0.2691], ["H", 0.3333, 0.5, 0.2691], ["H", 0.5, 0.8333, 0.2691], ["H", 0.5, 0.3333, 0.2691], ["H", 0.6667, 0.6667, 0.2691], ["H", 0.8333, 0.0, 0.2691], ["H", 0.6667, 0.1667, 0.2691], ["H", 0.8333, 0.5, 0.2691], ["H", 0.0, 0.8333, 0.2691], ["H", 0.0, 0.3333, 0.2691], ["O", 0.9852, 0.5153, 0.8548], ["O", 0.6651, 0.0445, 0.7863], ["Sc", 0.2516, 0.9766, 0.8163], ["Sc", 0.186, 0.2294, 0.8145], ["Sc", 0.5066, 0.1771, 0.6948], ["O", 0.3497, 0.4852, 0.9049], ["O", 0.843, 0.2431, 0.8299], ["Sc", 0.4419, 0.2055, 0.8725], ["Sc", 0.1532, 0.3498, 0.7478], ["O", 0.2863, 0.1592, 0.8421], ["O", 0.8316, 0.6782, 0.6649], ["O", 0.3242, 0.1567, 0.9617], ["B", 0.1089, 0.6652, 0.947], ["Sc", 0.8613, 0.8401, 0.9324], ["O", 0.8057, 0.9822, 0.7258], ["Sc", 0.4745, 0.8807, 0.8044], ["O", 0.4403, 0.745, 0.7691], ["Sc", 0.4998, 0.6793, 0.935], ["O", 0.9782, 0.1747, 0.7764], ["Sc", 0.6771, 0.1773, 0.9378], ["O", 0.4976, 0.4927, 0.9603], ["O", 0.7822, 0.7419, 0.8306], ["O", 0.1745, 0.0625, 0.7842], ["O", 0.2899, 0.5029, 0.718], ["O", 0.0973, 0.8687, 0.846], ["Sc", 0.6621, 0.7383, 0.865], ["O", 0.3129, 0.6484, 0.6636], ["O", 0.2132, 0.4324, 0.8317], ["O", 0.0371, 0.8579, 0.9057], ["O", 0.6548, 0.68, 0.7139], ["O", 0.688, 0.6662, 0.9088], ["Sc", 0.8364, 0.0527, 0.8138], ["O", 0.6499, 0.1457, 0.72], ["O", 0.7307, 0.1117, 0.8935], ["O", 0.8205, 0.1558, 0.6639], ["O", 0.6957, 0.9555, 0.8526], ["B", 0.4528, 0.4656, 0.8892], ["O", 0.1618, 0.1698, 0.728], ["O", 0.1426, 0.6792, 0.7234], ["B", 0.7674, 0.0171, 0.8804], ["O", 0.9833, 0.3599, 0.7264], ["O", 0.1319, 0.5044, 0.7783], ["O", 0.4923, 0.3739, 0.903], ["O", 0.3387, 0.1669, 0.6644], ["O", 0.3, 0.353, 0.7775], ["O", 0.8329, 0.5464, 0.723], ["Sc", 0.1715, 0.04, 0.693], ["O", 0.1554, 0.3359, 0.6633], ["Sc", 0.6617, 0.5042, 0.6932], ["Sc", 0.6816, 0.4883, 0.933], ["O", 0.9999, 0.8709, 0.7172], ["O", 0.7518, 0.3708, 0.9107], ["Sc", 0.6628, 0.0097, 0.6907], ["O", 0.5096, 0.0157, 0.9612], ["O", 0.0259, 0.5388, 0.9629], ["O", 0.6626, 0.8382, 0.6637], ["O", 0.5031, 0.7663, 0.8927], ["O", 0.8232, 0.8659, 0.7834], ["O", 0.3145, 0.8914, 0.7822], ["O", 0.1626, 0.8041, 0.9625], ["Sc", 0.6454, 0.2228, 0.8092], ["O", 0.8273, 0.1764, 0.962], ["O", 0.3336, 0.0378, 0.7225], ["Sc", 0.0063, 0.6921, 0.6936], ["O", 0.6531, 0.3436, 0.6646], ["O", 0.6768, 0.8257, 0.9603], ["Sc", 0.0696, 0.0119, 0.8722], ["Sc", 0.0839, 0.7146, 0.8758], ["Sc", 0.3539, 0.2057, 0.7541], ["Sc", 0.9814, 0.5242, 0.7516], ["Sc", 0.8037, 0.1877, 0.7497], ["O", 0.6566, 0.3311, 0.9641], ["O", 0.2815, 0.7595, 0.8611], ["Sc", 0.6348, 0.7865, 0.7511], ["O", 0.0082, 0.1026, 0.8386], ["O", 0.5025, 0.8304, 0.7154], ["Sc", 0.0268, 0.4267, 0.8183], ["O", 0.6346, 0.3071, 0.85], ["O", 0.5736, 0.5938, 0.7735], ["Sc", 0.2995, 0.3067, 0.9356], ["O", 0.0106, 0.9844, 0.9614], ["O", 0.2244, 0.1419, 0.9036], ["O", 0.8488, 0.9605, 0.892], ["O", 0.0016, 0.5292, 0.6642], ["Sc", 0.3905, 0.5637, 0.7933], ["O", 0.5087, 0.5157, 0.6639], ["O", 0.8288, 0.6617, 0.9609], ["Sc", 0.3369, 0.8382, 0.7388], ["Sc", 0.9998, 0.0054, 0.7541], ["Sc", 0.807, 0.3311, 0.8713], ["Sc", 0.3311, 0.5987, 0.8638], ["Sc", 0.8309, 0.8541, 0.6921], ["O", 0.9967, 0.9992, 0.6637], ["Sc", 0.4594, 0.6445, 0.6926], ["O", 0.3514, 0.6708, 0.9625], ["O", 0.8462, 0.6484, 0.7858], ["O", 0.5265, 0.3488, 0.7233], ["Sc", 0.6715, 0.4761, 0.7633], ["O", 0.1345, 0.6717, 0.9171], ["O", 0.4651, 0.0303, 0.8339], ["B", 0.8158, 0.7435, 0.8006], ["O", 0.5071, 0.0201, 0.6644], ["O", 0.1712, 0.3283, 0.9626], ["O", 0.4919, 0.5232, 0.8611], ["O", 0.4158, 0.041, 0.9004], ["Sc", 0.2342, 0.9861, 0.9301], ["O", 0.525, 0.2772, 0.7832], ["O", 0.4691, 0.7132, 0.8287], ["Sc", 0.4767, 0.926, 0.8746], ["O", 0.1554, 0.8507, 0.665], ["O", 0.8099, 0.3599, 0.7755], ["Sc", 0.129, 0.4698, 0.6887]]}, "structure_after_r2scan": {"lattice_angstrom": [[9.228, 5.328, 0.0], [-9.228, 5.328, 0.0], [0.0, 0.0, 43.746]], "sites_fractional": [["Si", 0.9981, 0.5044, 0.6266], ["Si", 0.1658, 0.8375, 0.6274], ["Si", 0.9988, 0.0018, 0.6262], ["Si", 0.1642, 0.3331, 0.6266], ["Si", 0.3284, 0.6642, 0.6264], ["Si", 0.3344, 0.1687, 0.6268], ["Si", 0.4989, 0.5013, 0.6265], ["Si", 0.6656, 0.8351, 0.6257], ["Si", 0.4999, 0.0035, 0.6269], ["Si", 0.6643, 0.3345, 0.627], ["Si", 0.8325, 0.6696, 0.6263], ["Si", 0.8321, 0.1675, 0.6273], ["C", 0.1653, 0.6701, 0.6125], ["C", 0.3329, 0.0014, 0.6126], ["C", 0.1666, 0.1673, 0.6126], ["C", 0.3323, 0.5, 0.612], ["C", 0.4974, 0.834, 0.6131], ["C", 0.499, 0.335, 0.6124], ["C", 0.6662, 0.6684, 0.6122], ["C", 0.8327, 0.0012, 0.612], ["C", 0.6661, 0.1693, 0.6124], ["C", 0.8309, 0.5018, 0.6128], ["C", 0.9989, 0.8346, 0.6122], ["C", 0.998, 0.3361, 0.6127], ["Si", 0.1665, 0.6674, 0.5692], ["Si", 0.3332, 1.0, 0.5692], ["Si", 0.1668, 0.1667, 0.5692], ["Si", 0.3332, 0.4997, 0.569], ["Si", 0.4993, 0.8334, 0.5693], ["Si", 0.4995, 0.3333, 0.5691], ["Si", 0.6668, 0.667, 0.5689], ["Si", 0.8333, 0.0001, 0.569], ["Si", 0.6666, 0.1673, 0.5692], ["Si", 0.8328, 0.5, 0.5691], ["Si", 0.9997, 0.8333, 0.569], ["Si", 0.9993, 0.3338, 0.5693], ["C", 0.1667, 0.5, 0.5546], ["C", 0.3333, 0.8333, 0.5546], ["C", 0.1667, 1.0, 0.5546], ["C", 0.3333, 0.3333, 0.5546], ["C", 0.5, 0.6667, 0.5546], ["C", 0.5, 0.1667, 0.5546], ["C", 0.6667, 0.5, 0.5546], ["C", 0.8333, 0.8333, 0.5546], ["C", 0.6667, 1.0, 0.5546], ["C", 0.8333, 0.3333, 0.5546], ["C", 0.0, 0.6667, 0.5546], ["C", 0.0, 0.1667, 0.5546], ["Si", 0.1667, 0.5, 0.5113], ["Si", 0.3333, 0.8333, 0.5113], ["Si", 0.1667, 1.0, 0.5113], ["Si", 0.3333, 0.3333, 0.5113], ["Si", 0.5, 0.6667, 0.5113], ["Si", 0.5, 0.1667, 0.5113], ["Si", 0.6667, 0.5, 0.5113], ["Si", 0.8333, 0.8333, 0.5113], ["Si", 0.6667, 1.0, 0.5113], ["Si", 0.8333, 0.3333, 0.5113], ["Si", 0.0, 0.6667, 0.5113], ["Si", 0.0, 0.1667, 0.5113], ["C", 0.1667, 0.6667, 0.4969], ["C", 0.3333, 0.0, 0.4969], ["C", 0.1667, 0.1667, 0.4969], ["C", 0.3333, 0.5, 0.4969], ["C", 0.5, 0.8333, 0.4969], ["C", 0.5, 0.3333, 0.4969], ["C", 0.6667, 0.6667, 0.4969], ["C", 0.8333, 0.0, 0.4969], ["C", 0.6667, 0.1667, 0.4969], ["C", 0.8333, 0.5, 0.4969], ["C", 0.0, 0.8333, 0.4969], ["C", 0.0, 0.3333, 0.4969], ["Si", 0.1667, 0.6667, 0.4538], ["Si", 0.3333, 0.0, 0.4538], ["Si", 0.1667, 0.1667, 0.4538], ["Si", 0.3333, 0.5, 0.4538], ["Si", 0.5, 0.8333, 0.4538], ["Si", 0.5, 0.3333, 0.4538], ["Si", 0.6667, 0.6667, 0.4538], ["Si", 0.8333, 0.0, 0.4538], ["Si", 0.6667, 0.1667, 0.4538], ["Si", 0.8333, 0.5, 0.4538], ["Si", 0.0, 0.8333, 0.4538], ["Si", 0.0, 0.3333, 0.4538], ["C", 1.0, 0.5, 0.4395], ["C", 0.1667, 0.8333, 0.4395], ["C", 0.0, 0.0, 0.4395], ["C", 0.1667, 0.3333, 0.4395], ["C", 0.3333, 0.6667, 0.4395], ["C", 0.3333, 0.1667, 0.4395], ["C", 0.5, 0.5, 0.4395], ["C", 0.6667, 0.8333, 0.4395], ["C", 0.5, 1.0, 0.4395], ["C", 0.6667, 0.3333, 0.4395], ["C", 0.8333, 0.6667, 0.4395], ["C", 0.8333, 0.1667, 0.4395], ["Si", 1.0, 0.5, 0.3962], ["Si", 0.1667, 0.8333, 0.3962], ["Si", 0.0, 0.0, 0.3962], ["Si", 0.1667, 0.3333, 0.3962], ["Si", 0.3333, 0.6667, 0.3962], ["Si", 0.3333, 0.1667, 0.3962], ["Si", 0.5, 0.5, 0.3962], ["Si", 0.6667, 0.8333, 0.3962], ["Si", 0.5, 1.0, 0.3962], ["Si", 0.6667, 0.3333, 0.3962], ["Si", 0.8333, 0.6667, 0.3962], ["Si", 0.8333, 0.1667, 0.3962], ["C", 0.1667, 0.6667, 0.3818], ["C", 0.3333, 0.0, 0.3818], ["C", 0.1667, 0.1667, 0.3818], ["C", 0.3333, 0.5, 0.3818], ["C", 0.5, 0.8333, 0.3818], ["C", 0.5, 0.3333, 0.3818], ["C", 0.6667, 0.6667, 0.3818], ["C", 0.8333, 0.0, 0.3818], ["C", 0.6667, 0.1667, 0.3818], ["C", 0.8333, 0.5, 0.3818], ["C", 0.0, 0.8333, 0.3818], ["C", 0.0, 0.3333, 0.3818], ["H", 0.1667, 0.6667, 0.3573], ["H", 0.3333, 0.0, 0.3573], ["H", 0.1667, 0.1667, 0.3573], ["H", 0.3333, 0.5, 0.3573], ["H", 0.5, 0.8333, 0.3573], ["H", 0.5, 0.3333, 0.3573], ["H", 0.6667, 0.6667, 0.3573], ["H", 0.8333, 0.0, 0.3573], ["H", 0.6667, 0.1667, 0.3573], ["H", 0.8333, 0.5, 0.3573], ["H", 0.0, 0.8333, 0.3573], ["H", 0.0, 0.3333, 0.3573], ["Si", 0.0047, 0.5033, 0.0003], ["Si", 0.1661, 0.8258, 0.0014], ["Si", 0.0031, 0.997, 0.9988], ["Si", 0.1659, 0.3312, 0.9998], ["Si", 0.3378, 0.6657, 0.9998], ["Si", 0.3312, 0.162, 0.9999], ["Si", 0.4982, 0.496, 0.9994], ["Si", 0.6694, 0.8326, 0.9986], ["Si", 0.5025, 0.0, 0.9985], ["Si", 0.6653, 0.3302, 0.0016], ["Si", 0.8324, 0.663, 0.9994], ["Si", 0.8345, 0.1673, 0.9993], ["C", 0.171, 0.665, 0.0153], ["C", 0.3328, 0.9962, 0.0134], ["C", 0.1663, 0.164, 0.0142], ["C", 0.334, 0.4978, 0.0142], ["C", 0.5038, 0.8342, 0.0134], ["C", 0.4976, 0.3302, 0.0142], ["C", 0.6661, 0.664, 0.0135], ["C", 0.836, 0.9992, 0.0128], ["C", 0.6671, 0.1649, 0.0148], ["C", 0.8344, 0.4987, 0.014], ["C", 0.9999, 0.8291, 0.0139], ["C", 0.0008, 0.3341, 0.0136], ["Si", 0.1677, 0.6663, 0.0579], ["Si", 0.3333, 0.9993, 0.0572], ["Si", 0.1663, 0.1659, 0.0573], ["Si", 0.3336, 0.4996, 0.0573], ["Si", 0.5011, 0.8339, 0.0569], ["Si", 0.4989, 0.3328, 0.0575], ["Si", 0.6662, 0.6661, 0.0571], ["Si", 0.8337, 0.9998, 0.0568], ["Si", 0.6666, 0.1659, 0.0575], ["Si", 0.8337, 0.4999, 0.0574], ["Si", 0.9996, 0.8325, 0.0573], ["Si", 1.0, 0.3336, 0.0571], ["C", 0.1667, 0.5, 0.0718], ["C", 0.3333, 0.8333, 0.0718], ["C", 0.1667, 1.0, 0.0718], ["C", 0.3333, 0.3333, 0.0718], ["C", 0.5, 0.6667, 0.0718], ["C", 0.5, 0.1667, 0.0718], ["C", 0.6667, 0.5, 0.0718], ["C", 0.8333, 0.8333, 0.0718], ["C", 0.6667, 1.0, 0.0718], ["C", 0.8333, 0.3333, 0.0718], ["C", 0.0, 0.6667, 0.0718], ["C", 0.0, 0.1667, 0.0718], ["Si", 0.1667, 0.5, 0.1151], ["Si", 0.3333, 0.8333, 0.1151], ["Si", 0.1667, 1.0, 0.1151], ["Si", 0.3333, 0.3333, 0.1151], ["Si", 0.5, 0.6667, 0.1151], ["Si", 0.5, 0.1667, 0.1151], ["Si", 0.6667, 0.5, 0.1151], ["Si", 0.8333, 0.8333, 0.1151], ["Si", 0.6667, 1.0, 0.1151], ["Si", 0.8333, 0.3333, 0.1151], ["Si", 0.0, 0.6667, 0.1151], ["Si", 0.0, 0.1667, 0.1151], ["C", 0.1667, 0.6667, 0.1295], ["C", 0.3333, 0.0, 0.1295], ["C", 0.1667, 0.1667, 0.1295], ["C", 0.3333, 0.5, 0.1295], ["C", 0.5, 0.8333, 0.1295], ["C", 0.5, 0.3333, 0.1295], ["C", 0.6667, 0.6667, 0.1295], ["C", 0.8333, 0.0, 0.1295], ["C", 0.6667, 0.1667, 0.1295], ["C", 0.8333, 0.5, 0.1295], ["C", 0.0, 0.8333, 0.1295], ["C", 0.0, 0.3333, 0.1295], ["Si", 0.1667, 0.6667, 0.1727], ["Si", 0.3333, 0.0, 0.1727], ["Si", 0.1667, 0.1667, 0.1727], ["Si", 0.3333, 0.5, 0.1727], ["Si", 0.5, 0.8333, 0.1727], ["Si", 0.5, 0.3333, 0.1727], ["Si", 0.6667, 0.6667, 0.1727], ["Si", 0.8333, 0.0, 0.1727], ["Si", 0.6667, 0.1667, 0.1727], ["Si", 0.8333, 0.5, 0.1727], ["Si", 0.0, 0.8333, 0.1727], ["Si", 0.0, 0.3333, 0.1727], ["C", 1.0, 0.5, 0.1869], ["C", 0.1667, 0.8333, 0.1869], ["C", 0.0, 0.0, 0.1869], ["C", 0.1667, 0.3333, 0.1869], ["C", 0.3333, 0.6667, 0.1869], ["C", 0.3333, 0.1667, 0.1869], ["C", 0.5, 0.5, 0.1869], ["C", 0.6667, 0.8333, 0.1869], ["C", 0.5, 1.0, 0.1869], ["C", 0.6667, 0.3333, 0.1869], ["C", 0.8333, 0.6667, 0.1869], ["C", 0.8333, 0.1667, 0.1869], ["Si", 1.0, 0.5, 0.2302], ["Si", 0.1667, 0.8333, 0.2302], ["Si", 0.0, 0.0, 0.2302], ["Si", 0.1667, 0.3333, 0.2302], ["Si", 0.3333, 0.6667, 0.2302], ["Si", 0.3333, 0.1667, 0.2302], ["Si", 0.5, 0.5, 0.2302], ["Si", 0.6667, 0.8333, 0.2302], ["Si", 0.5, 1.0, 0.2302], ["Si", 0.6667, 0.3333, 0.2302], ["Si", 0.8333, 0.6667, 0.2302], ["Si", 0.8333, 0.1667, 0.2302], ["C", 0.1667, 0.6667, 0.2446], ["C", 0.3333, 0.0, 0.2446], ["C", 0.1667, 0.1667, 0.2446], ["C", 0.3333, 0.5, 0.2446], ["C", 0.5, 0.8333, 0.2446], ["C", 0.5, 0.3333, 0.2446], ["C", 0.6667, 0.6667, 0.2446], ["C", 0.8333, 0.0, 0.2446], ["C", 0.6667, 0.1667, 0.2446], ["C", 0.8333, 0.5, 0.2446], ["C", 0.0, 0.8333, 0.2446], ["C", 0.0, 0.3333, 0.2446], ["H", 0.1667, 0.6667, 0.2691], ["H", 0.3333, 0.0, 0.2691], ["H", 0.1667, 0.1667, 0.2691], ["H", 0.3333, 0.5, 0.2691], ["H", 0.5, 0.8333, 0.2691], ["H", 0.5, 0.3333, 0.2691], ["H", 0.6667, 0.6667, 0.2691], ["H", 0.8333, 0.0, 0.2691], ["H", 0.6667, 0.1667, 0.2691], ["H", 0.8333, 0.5, 0.2691], ["H", 0.0, 0.8333, 0.2691], ["H", 0.0, 0.3333, 0.2691], ["O", 0.9874, 0.5054, 0.8546], ["O", 0.6665, 0.0355, 0.7869], ["Sc", 0.2508, 0.9684, 0.8171], ["Sc", 0.184, 0.2208, 0.8146], ["Sc", 0.5104, 0.1723, 0.6946], ["O", 0.3451, 0.4772, 0.905], ["O", 0.8423, 0.2297, 0.8312], ["Sc", 0.4444, 0.201, 0.872], ["Sc", 0.1588, 0.3401, 0.7468], ["O", 0.2884, 0.1541, 0.8419], ["O", 0.8331, 0.6734, 0.6653], ["O", 0.3224, 0.1542, 0.9618], ["B", 0.1094, 0.6633, 0.9473], ["Sc", 0.8561, 0.8353, 0.9336], ["O", 0.8083, 0.9784, 0.7261], ["Sc", 0.4737, 0.8729, 0.805], ["O", 0.4398, 0.7413, 0.7691], ["Sc", 0.4956, 0.6723, 0.9357], ["O", 0.9821, 0.1659, 0.7773], ["Sc", 0.6785, 0.1756, 0.9387], ["O", 0.4949, 0.4891, 0.9606], ["O", 0.7862, 0.7524, 0.8319], ["O", 0.1755, 0.0531, 0.7845], ["O", 0.2941, 0.4976, 0.718], ["O", 0.0976, 0.8625, 0.8471], ["Sc", 0.6556, 0.7303, 0.8661], ["O", 0.3149, 0.6451, 0.6639], ["O", 0.2081, 0.4215, 0.8311], ["O", 0.0291, 0.8477, 0.9062], ["O", 0.658, 0.6747, 0.7143], ["O", 0.6829, 0.6599, 0.9093], ["Sc", 0.8341, 0.0371, 0.8149], ["O", 0.6543, 0.142, 0.7206], ["O", 0.724, 0.104, 0.8942], ["O", 0.8224, 0.1528, 0.664], ["O", 0.6885, 0.9468, 0.8533], ["B", 0.4481, 0.4563, 0.8897], ["O", 0.1649, 0.1603, 0.7284], ["O", 0.1456, 0.6706, 0.723], ["B", 0.7607, 0.0095, 0.881], ["O", 0.9872, 0.3497, 0.7265], ["O", 0.1419, 0.4988, 0.7777], ["O", 0.4872, 0.3644, 0.9035], ["O", 0.3407, 0.163, 0.6646], ["O", 0.3029, 0.3433, 0.7774], ["O", 0.836, 0.5407, 0.724], ["Sc", 0.1742, 0.0338, 0.6925], ["O", 0.1575, 0.3321, 0.6634], ["Sc", 0.6636, 0.4987, 0.6932], ["Sc", 0.6789, 0.4838, 0.9336], ["O", 0.0016, 0.8643, 0.7172], ["O", 0.7512, 0.3686, 0.9105], ["Sc", 0.667, 0.0075, 0.6905], ["O", 0.5102, 0.0148, 0.9613], ["O", 0.0252, 0.5369, 0.963], ["O", 0.6644, 0.8343, 0.664], ["O", 0.4976, 0.7575, 0.8928], ["O", 0.822, 0.8583, 0.7831], ["O", 0.3149, 0.8853, 0.7825], ["O", 0.1615, 0.8021, 0.9627], ["Sc", 0.6494, 0.2144, 0.8098], ["O", 0.8281, 0.1736, 0.9623], ["O", 0.3374, 0.0317, 0.7225], ["Sc", 0.0084, 0.6864, 0.6935], ["O", 0.6551, 0.3395, 0.6649], ["O", 0.6735, 0.8213, 0.9605], ["Sc", 0.0618, 0.0013, 0.8731], ["Sc", 0.0816, 0.706, 0.876], ["Sc", 0.3592, 0.1972, 0.7545], ["Sc", 0.9865, 0.5125, 0.7508], ["Sc", 0.8082, 0.1766, 0.7503], ["O", 0.6571, 0.3291, 0.9643], ["O", 0.2783, 0.7501, 0.8606], ["Sc", 0.6341, 0.7813, 0.751], ["O", 0.0071, 0.0933, 0.839], ["O", 0.5062, 0.8259, 0.7157], ["Sc", 0.0189, 0.4131, 0.8168], ["O", 0.6374, 0.2993, 0.8502], ["O", 0.5694, 0.5882, 0.7734], ["Sc", 0.2932, 0.3006, 0.9362], ["O", 0.0086, 0.9804, 0.9615], ["O", 0.2113, 0.1342, 0.9044], ["O", 0.8432, 0.9548, 0.8927], ["O", 0.0027, 0.5236, 0.6645], ["Sc", 0.3803, 0.5551, 0.7924], ["O", 0.511, 0.5118, 0.6641], ["O", 0.8251, 0.6581, 0.9613], ["Sc", 0.3398, 0.8324, 0.7389], ["Sc", 0.0032, 0.9965, 0.7545], ["Sc", 0.8096, 0.324, 0.872], ["Sc", 0.3244, 0.587, 0.8634], ["Sc", 0.8334, 0.8497, 0.6919], ["O", 0.9984, 0.9956, 0.664], ["Sc", 0.4626, 0.6405, 0.6923], ["O", 0.3489, 0.6679, 0.9627], ["O", 0.8381, 0.639, 0.7887], ["O", 0.5285, 0.3429, 0.7236], ["Sc", 0.6706, 0.4759, 0.7638], ["O", 0.1362, 0.6696, 0.9174], ["O", 0.4644, 0.0237, 0.8344], ["B", 0.8139, 0.7408, 0.8019], ["O", 0.5092, 0.0156, 0.6647], ["O", 0.1684, 0.3265, 0.9629], ["O", 0.489, 0.5147, 0.8616], ["O", 0.4025, 0.0316, 0.8998], ["Sc", 0.2258, 0.9814, 0.9307], ["O", 0.5341, 0.2739, 0.7832], ["O", 0.4625, 0.701, 0.8284], ["Sc", 0.4686, 0.9173, 0.8756], ["O", 0.1567, 0.8462, 0.6652], ["O", 0.8281, 0.353, 0.7779], ["Sc", 0.1323, 0.4659, 0.6885]]}, "definitions": "The barrier for holes is the channel's valence edge less the insulator's, and that for electrons is the insulator's conduction edge less the channel's. By our own rule, the glass's valence edge passes over one filled level for every 20 anions, which in oxides usually puts it 0.2 to 0.7 eV under the highest, and with nitrogen can put it further. Its conduction edge passes over up to as many empty levels that are spread over fewer than ten atoms.", "run_times": ["r²SCAN and HSE06 on the channel's crystal (8 atoms): 8 s on 16 vCPUs (Intel Xeon).", "melt, quench and vibrations of the glass with PET-MAD, 6 runs (105 atoms): 1,580 to 1,895 s each on 4 vCPUs (AMD EPYC).", "r²SCAN relaxation of the glass in the DFT code, 6 runs (105 atoms): 182 to 604 s each on 16 vCPUs (AMD EPYC, Intel Xeon).", "levels of the glass in the DFT code, once with HSE06 and twice with dielectric-dependent PBE0, 6 runs (105 atoms): 257 to 541 s each on 16 vCPUs (AMD EPYC, Intel Xeon).", "melt and quench of the insulator on the channel with PET-MAD, 10 runs (280 atoms): 697 to 3,211 s each on 16 vCPUs (AMD EPYC, Intel Xeon).", "r²SCAN relaxation of the stack in the DFT code, 10 runs (376 atoms): 186 to 417 s each on 16 vCPUs (Intel Xeon)."]}